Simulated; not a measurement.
{"molecule": "Cd(OH)", "what": "The cross section and rate for the ionisation of hydroxocadmium by electrons, with its polarisability, in the gas", "formula": "HCdO", "ligands": {"OH": "hydroxo"}, "about": "Each species is calculated as one molecule in vacuum, in its lowest form found. Molecules are chosen to fill series, and some have never been made.", "series": ["The ions of M(OH), in the gas", "The ions of CdX, in the gas"], "method": {"structure": "The lowest form found of the neutral, a doublet, from starts that the learned potential OrbMol-v2 proposed. It was relaxed in ωB97X-D3(BJ), in PySCF.", "cross_section": "The binary-encounter-Bethe (BEB) model of Kim and Rudd (Phys. Rev. A 50, 3954), a formula with no fitted constant, on the binding and kinetic energies of Hartree–Fock orbitals from PySCF 2.15.1. Those are in def2-TZVP. The level with the largest share (97%) of the orbital that ωB97X-D3(BJ)'s ion lacks is moved to ωB97M-V's vertical ionisation energy, as is any that lies above that, and the others keep Hartree–Fock's energies, which are often too deep. The rates depend strongly on those levels, so they're rougher than the peak. It's the total over all the ions that a collision gives, but leaves out excitation followed by autoionisation. Orbitals of like energies are listed together. Atoms beyond Ne have that basis uncontracted, and SBKJC core potentials, after Huo and Kim (Chem. Phys. Lett. 319, 576). Ionisation from those cores is left out.", "on_G₀W₀'s_levels": "The same sum, on ωB97X-D3(BJ)'s orbitals in that basis, with their binding energies from PySCF's G₀W₀ (density-fitted, by analytic continuation), and with no level moved. Each estimates a band of the photoelectron spectrum, without spin–orbit coupling, though beyond about 20 eV a real band often breaks up into satellites. Levels that DFT puts deeper than 40 eV only keep DFT's energies, and are marked so. A level's make-up is Löwdin's, in the free atoms' orbitals. Each spin has levels of its own, which only roughly stand for the ion's multiplets.", "dipole_and_polarisability": "ωB97M-V without its VV10 term, in PySCF, with all electrons in x2c-TZVPPall and diffuse functions. The polarisability is the electronic part alone, from the dipole in small static fields."}, "checks_against_measurements": ["On 13 measured peak cross sections of main-group molecules (etchants, CO2 and halides of Si, Ga, Ge and Sn), BEB on Hartree–Fock's levels is off by a mean of 1.54 Å² (20.6%), and it misses the limits that were set beforehand (20% in values, 50% in their differences, and 85% of those with the right sign). Its mean signed error is -9.8%, and its largest is 3.71 Å². Its differences between related molecules are 38% off, and 10 of the 11 that are clearly not zero have the right sign. On those 13, BEB on G₀W₀'s levels is off by 22.7%, and misses the limits too. On 7 more (alcohols, oxides of nitrogen and C2H2), which are too few to judge, the two are off by 12.5% and 20.6%, or 16.1% and 19.5% with a rough value for SiMe4.", "The rates, and the cross sections away from the peak, aren't checked.", "On 240 measured photoelectron bands up to 20 eV, of 50 small closed-shell molecules with no metal (matched in order), G₀W₀ is off by a mean of 0.24 eV (1.6%) and at most 1.0 eV, which passes the limit of 3% that was set beforehand. On 58 measured first bands of closed shells, many with heavy atoms, G₀W₀ is off by a mean of 0.15 eV (1.3%) and at most 0.5 eV, which passes the limit of 3% that was set beforehand. Radicals' aren't checked.", "On 16 measured polarisabilities (of hydrides, halides, three metallocenes and OsO4), ωB97M-V is off by a mean of 0.31 Å³ (3.6%), which passes the limit of 6% that was set beforehand, as do its trends. It had no case like this one, so this counts as unchecked."], "vertical_ionisation_energy_eV": {"ωB97M-V": 8.32, "PBE0-D3(BJ)": 8.42, "r²SCAN-D4": 8.5, "B2GP-PLYP-D3(BJ)": 8.4, "CCSD(T)": 8.38}, "Hartree–Fock_orbitals_[binding_eV,kinetic_eV,electrons]": [[8.2, 17.6, 1, "moved to the ionisation energy"], [11.1, 52.5, 1], [11.5, 59.1, 2], [12.5, 57.0, 1], [15.4, 56.3, 2], [20.8, 106.1, 10], [33.4, 72.4, 2], [85.5, 82.2, 6], [129.9, 55.0, 2], [557.4, 794.5, 2]], "BEB_cross_section_Å²": {"10 eV": 0.246, "12 eV": 0.582, "15 eV": 1.28, "20 eV": 2.34, "30 eV": 4.09, "50 eV": 5.68, "70 eV": 6.16, "100 eV": 6.2, "200 eV": 5.31, "500 eV": 3.38, "1000 eV": 2.13}, "its_peak": {"eV": 87, "Å²": 6.23}, "BEB_rate_coefficient_for_Maxwellian_electrons_m³_per_s": {"kT = 2 eV": {"value": 3.1e-16, "with_the_methods'_highest_and_lowest_ionisation_energies": [2.8e-16, 3.1e-16]}, "kT = 3 eV": {"value": 1.9e-15, "with_the_methods'_highest_and_lowest_ionisation_energies": [1.7e-15, 1.9e-15]}, "kT = 5 eV": {"value": 9.7e-15, "with_the_methods'_highest_and_lowest_ionisation_energies": [9.3e-15, 9.7e-15]}, "kT = 10 eV": {"value": 4.4e-14, "with_the_methods'_highest_and_lowest_ionisation_energies": [4.3e-14, 4.4e-14]}}, "on_G₀W₀'s_levels": {"G₀W₀_levels_[binding_eV,kinetic_eV,electrons,make-up]": [[8.3, 25.2, 1, "68% Cd 5s"], [10.2, 60.3, 2, "97% O 2p"], [10.4, 51.4, 1, "75% O 2p"], [11.3, 54.4, 1, "76% O 2p"], [14.3, 61.0, 2, "64% O 2p"], [18.2, 104.5, 7, "97% Cd 4d"], [18.4, 103.0, 3, "95% Cd 4d"], [28.6, 73.1, 2, "76% O 2s"], [74.5, 82.6, 6, "100% Cd 4p", "DFT's"], [114.8, 55.8, 2, "100% Cd 4s", "DFT's"], [521.4, 793.9, 2, "100% O 1s", "DFT's"]], "BEB_cross_section_Å²": {"10 eV": 0.214, "12 eV": 0.706, "15 eV": 1.5, "20 eV": 2.78, "30 eV": 4.81, "50 eV": 6.6, "70 eV": 7.11, "100 eV": 7.14, "200 eV": 6.09, "500 eV": 3.85, "1000 eV": 2.41}, "its_peak": {"eV": 86, "Å²": 7.18}, "BEB_rate_coefficient_for_Maxwellian_electrons_m³_per_s": {"kT = 2 eV": 3.4e-16, "kT = 3 eV": 2.1e-15, "kT = 5 eV": 1.1e-14, "kT = 10 eV": 5.2e-14}, "agreement": "Its first level, at 8.26 eV, is 1% below ωB97M-V's vertical ionisation energy. Its peak is 15% above that on Hartree–Fock's levels, and its rate at kT = 3 eV is 15% above theirs."}, "in_ωB97M-V": {"dipole_moment_D": 2.52, "mean_polarisability_Å³": 7.49}, "atoms_in_ωB97X-D3(BJ)_Å": "Cd 0.000 0.000 0.000; O -0.923 1.131 -1.426; H -0.316 1.741 -1.858", "run_times": ["ωB97X-D3(BJ) relaxations of a neutral species, with its vibrations, and its single points in four functionals and with spin–orbit coupling, and its ions at that structure, its Hartree–Fock orbitals and its dipole in small fields, in PySCF (3 atoms): 102 s on 4 vCPUs (AMD EPYC).", "ωB97X-D3(BJ) single points of a neutral and its cation, with the neutral's Hartree–Fock orbitals and G0W0 levels, in PySCF (3 atoms): 17 s on 4 vCPUs (AMD EPYC)."]}